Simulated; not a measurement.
{"material": "amorphous B₂Si₂O₇ on SiGe", "family": "amorphous insulators on silicon, germanium and other cubic channels", "design": {"channel": "SiGe", "host": "B", "guest": "Si", "share": 0.5, "nitrogen": 0}, "what": "one periodic stack of amorphous B₂Si₂O₇ and SiGe(001), with two interfaces", "formula": "B26Ge44O107Si70", "method": "A stack is periodic, with two abrupt interfaces on SiGe(001), and has no native oxide, interlayer, hydrogen or fixed charge. The insulator has just enough extra anions to take the electrons of the faces' cut bonds. The channel is an unstrained, ordered cell of eight atoms, and not a random alloy. The insulator was melted and quenched between the faces by the learned potential PET-MAD, with every mass set to 25 u, under restraints that keep the channel whole, its back bonds free of anions, the anions apart and the film unpolarised. Then r²SCAN relaxed it for up to about eight steps at one k-point, with the channel's inner planes held, and lined up the two sides by the potentials at their atoms. The insulator's edges are medians over 6 cells of the glass alone, which PET-MAD quenched and r²SCAN relaxed. They are from PBE0 with 1/ε∞ of exact exchange, in one snapshot of PET-MAD's zero-point and 300 K vibrations. The channel's edges are HSE06's at r²SCAN's lattice, with the valence edge raised as spin–orbit coupling raises r²SCAN's. The code is our DFT code, but for the channel's lattice and spin–orbit shift and the glass's ε∞, which are VASP's.", "check_against_measurements": {"summary": "This method failed its check, against internal photoemission from one group on 12 channels and photoemission from seven groups on silicon. Between channels, a change in the insulator's conduction edge over the channel's valence edge was 0.68 eV off (root mean square), where 0.5 was allowed and predicting no change gives 0.70. A change of insulator was 0.69 eV off for electrons, against 0.64, and 0.87 for holes, against 0.92. Without silica, both were about twice as far off as predicting no change. Against internal photoemission, the conduction edges of insulators other than silica lay 0.5 eV too low on silicon, on average, and 0.5 eV too high on germanium. Barriers for holes were 0.7 eV too high on average, and Al₂O₃'s and HfO₂'s on silicon 0.9 to 2.3 eV too high. Nine of the alloy channels weren't compared, SiGe among them. The channel's gap, which the barrier for electrons subtracts, is unchecked, as are the density, the permittivity and the bonds.", "properties": {}}, "caveats": ["The potential feels no long-range field, and it sets where the ions near the interface end up, and so the interface's dipole. Melting eight pairs again in r²SCAN moved their mean barriers by up to 0.7 eV, and the standard errors leave that out.", "A stack has a gap if r²SCAN gives it over 0.3 eV at its one k-point. The others are averaged in, and the mean is unsound if they are the majority.", "By our own rule, a cell is partly crystallised if its cations' strongest Bragg peak is over half a perfect crystal's. Glassy ones have 0.15 to 0.4 of it, and some lie between.", "The hybrid's gaps of these glasses can miss those of real films by about 2 eV either way. Silica's is 9.9 eV against a measured 8.9 (Afanas'ev and Stesmans, 2000)."], "this_stack": {"electron_barrier_ev": 4.067, "hole_barrier_ev": 5.479, "r2scan_gap_at_one_k_point_ev": 1.064}, "mean_of_all_stacks": {"electron_barrier_ev": 4.119, "hole_barrier_ev": 5.427, "percent_with_a_gap": 90.0}, "partly_crystallised": false, "strongest_bragg_peak_of_the_cations": 0.189, "mean_atom_of_the_channel_faces": {"bonds_to_insulator_anions": 2.062, "bonds_to_insulator_cations": 0.062, "bonds_along_the_face": 0.0, "share_with_under_four_bonds": 0.0}, "largest_force_left_ev_angstrom": 0.272, "quench_ps": 13.8, "structure_from_learned_potential": {"lattice_angstrom": [[11.106, 0.0, 0.0], [0.0, 11.106, 0.0], [0.0, 0.0, 33.313]], "sites_fractional": [["Si", 0.9917, 0.9867, 0.4085], ["Ge", 0.2962, 0.2633, 0.4188], ["Si", 0.0145, 0.52, 0.4232], ["Ge", 0.2024, 0.7498, 0.4241], ["Si", 0.5341, 0.0142, 0.4132], ["Ge", 0.727, 0.2345, 0.4115], ["Si", 0.4927, 0.4798, 0.4165], ["Ge", 0.7735, 0.7928, 0.4144], ["Si", 0.1265, 0.376, 0.3827], ["Ge", 0.3871, 0.1188, 0.3735], ["Si", 0.1158, 0.8684, 0.3697], ["Ge", 0.3773, 0.637, 0.3838], ["Si", 0.615, 0.3749, 0.371], ["Ge", 0.883, 0.1328, 0.3731], ["Si", 0.6307, 0.8832, 0.3693], ["Ge", 0.8795, 0.6245, 0.3786], ["Si", 0.0114, 0.2577, 0.3351], ["Ge", 0.2479, 0.9994, 0.3335], ["Si", 0.9963, 0.742, 0.3318], ["Ge", 0.2493, 0.5056, 0.3383], ["Si", 0.5013, 0.2465, 0.3309], ["Ge", 0.7551, 0.0088, 0.3308], ["Si", 0.5012, 0.7498, 0.3351], ["Ge", 0.7484, 0.5035, 0.3347], ["Si", 0.1223, 0.125, 0.2917], ["Ge", 0.3778, 0.375, 0.2917], ["Si", 0.1223, 0.625, 0.2917], ["Ge", 0.3778, 0.875, 0.2917], ["Si", 0.6223, 0.125, 0.2917], ["Ge", 0.8778, 0.375, 0.2917], ["Si", 0.6223, 0.625, 0.2917], ["Ge", 0.8778, 0.875, 0.2917], ["Si", 0.0027, 0.0, 0.25], ["Ge", 0.2472, 0.25, 0.25], ["Si", 0.0027, 0.5, 0.25], ["Ge", 0.2472, 0.75, 0.25], ["Si", 0.5027, 0.0, 0.25], ["Ge", 0.7472, 0.25, 0.25], ["Si", 0.5027, 0.5, 0.25], ["Ge", 0.7472, 0.75, 0.25], ["Si", 0.1223, 0.375, 0.2084], ["Ge", 0.3778, 0.125, 0.2084], ["Si", 0.1223, 0.875, 0.2084], ["Ge", 0.3778, 0.625, 0.2084], ["Si", 0.6223, 0.375, 0.2084], ["Ge", 0.8778, 0.125, 0.2084], ["Si", 0.6223, 0.875, 0.2084], ["Ge", 0.8778, 0.625, 0.2084], ["Si", 0.0027, 0.25, 0.1667], ["Ge", 0.2472, 0.0, 0.1667], ["Si", 0.0027, 0.75, 0.1667], ["Ge", 0.2472, 0.5, 0.1667], ["Si", 0.5027, 0.25, 0.1667], ["Ge", 0.7472, 0.0, 0.1667], ["Si", 0.5027, 0.75, 0.1667], ["Ge", 0.7472, 0.5, 0.1667], ["Si", 0.1223, 0.125, 0.125], ["Ge", 0.3778, 0.375, 0.125], ["Si", 0.1223, 0.625, 0.125], ["Ge", 0.3778, 0.875, 0.125], ["Si", 0.6223, 0.125, 0.125], ["Ge", 0.8778, 0.375, 0.125], ["Si", 0.6223, 0.625, 0.125], ["Ge", 0.8778, 0.875, 0.125], ["Si", 0.0052, 0.9989, 0.0839], ["Ge", 0.2403, 0.2525, 0.0827], ["Si", 0.0071, 0.4989, 0.083], ["Ge", 0.2483, 0.7476, 0.083], ["Si", 0.4967, 0.0087, 0.0821], ["Ge", 0.744, 0.2473, 0.0833], ["Si", 0.5077, 0.4987, 0.0837], ["Ge", 0.7474, 0.7471, 0.0841], ["Si", 0.1087, 0.3642, 0.038], ["Ge", 0.3724, 0.138, 0.0388], ["Si", 0.1182, 0.8655, 0.0419], ["Ge", 0.3926, 0.6328, 0.0437], ["Si", 0.6233, 0.3738, 0.0408], ["Ge", 0.8939, 0.14, 0.0441], ["Si", 0.6251, 0.882, 0.0453], ["Ge", 0.8766, 0.6169, 0.0427], ["Si", 0.0214, 0.2141, 0.9822], ["Ge", 0.2261, 0.0098, 0.0009], ["Si", 0.9699, 0.765, 0.0008], ["Ge", 0.2645, 0.4948, 0.0068], ["Si", 0.4822, 0.2789, 0.9958], ["Ge", 0.7777, 0.9877, 0.0081], ["Si", 0.5337, 0.7455, 0.0022], ["Ge", 0.804, 0.4386, 0.0035], ["O", 0.3052, 0.8171, 0.7839], ["O", 0.075, 0.323, 0.6429], ["O", 0.5031, 0.9276, 0.4514], ["Si", 0.8339, 0.3906, 0.4858], ["O", 0.539, 0.5773, 0.5157], ["O", 0.3168, 0.81, 0.9096], ["O", 0.2823, 0.7975, 0.7066], ["Si", 0.2744, 0.6425, 0.5704], ["O", 0.8573, 0.7499, 0.7865], ["Si", 0.0951, 0.5972, 0.9384], ["O", 0.1473, 0.7174, 0.5713], ["O", 0.2556, 0.286, 0.5227], ["O", 0.7576, 0.5077, 0.9568], ["O", 0.7551, 0.0676, 0.7189], ["Si", 0.1185, 0.0978, 0.8343], ["B", 0.3171, 0.9306, 0.921], ["O", 0.2677, 0.0389, 0.7612], ["O", 0.0272, 0.4665, 0.9374], ["B", 0.0334, 0.4361, 0.65], ["O", 0.6578, 0.9858, 0.5069], ["O", 0.2857, 0.3625, 0.837], ["B", 0.4729, 0.0409, 0.875], ["O", 0.2944, 0.433, 0.9042], ["B", 0.6256, 0.246, 0.6367], ["Si", 0.8677, 0.8353, 0.6542], ["O", 0.9996, 0.5256, 0.8449], ["O", 0.7197, 0.0489, 0.9636], ["Si", 0.9526, 0.2571, 0.7867], ["Si", 0.8811, 0.7929, 0.8319], ["O", 0.3452, 0.9809, 0.6756], ["O", 0.1793, 0.8402, 0.4688], ["O", 0.1226, 0.6283, 0.8921], ["O", 0.5235, 0.3772, 0.9103], ["O", 0.929, 0.6268, 0.5701], ["B", 0.121, 0.2971, 0.6054], ["O", 0.4543, 0.3408, 0.5596], ["O", 0.5703, 0.5415, 0.8072], ["Si", 0.5216, 0.207, 0.5624], ["Si", 0.465, 0.0041, 0.703], ["Si", 0.6012, 0.8728, 0.484], ["O", 0.4852, 0.8027, 0.9605], ["O", 0.0888, 0.8763, 0.7563], ["B", 0.4601, 0.6752, 0.6248], ["Si", 0.3094, 0.1564, 0.5084], ["O", 0.3909, 0.0143, 0.9041], ["O", 0.6729, 0.5603, 0.8785], ["O", 0.7725, 0.3866, 0.7032], ["O", 0.0919, 0.0442, 0.4394], ["Si", 0.005, 0.7491, 0.5802], ["Si", 0.5686, 0.665, 0.7813], ["O", 0.4241, 0.1234, 0.5376], ["O", 0.8739, 0.8688, 0.9895], ["O", 0.6373, 0.344, 0.8463], ["B", 0.9101, 0.4545, 0.8302], ["O", 0.4413, 0.1245, 0.7311], ["Si", 0.1259, 0.972, 0.4815], ["O", 0.1176, 0.3485, 0.8837], ["O", 0.728, 0.4794, 0.503], ["O", 0.5803, 0.012, 0.6738], ["Si", 0.8954, 0.4495, 0.7214], ["O", 0.9674, 0.054, 0.725], ["O", 0.9968, 0.9822, 0.5034], ["Si", 0.7202, 0.0543, 0.6719], ["Si", 0.0289, 0.9243, 0.7152], ["O", 0.6995, 0.7858, 0.4618], ["O", 0.8792, 0.5789, 0.7432], ["O", 0.6882, 0.6668, 0.7537], ["Si", 0.3075, 0.3593, 0.5614], ["O", 0.0724, 0.1783, 0.7963], ["Si", 0.3818, 0.7889, 0.7426], ["B", 0.4778, 0.6828, 0.5222], ["B", 0.8579, 0.0935, 0.7389], ["O", 0.4523, 0.6649, 0.7519], ["O", 0.2185, 0.0424, 0.5105], ["O", 0.0372, 0.5218, 0.6195], ["O", 0.5024, 0.7072, 0.6629], ["O", 0.8149, 0.9704, 0.6477], ["O", 0.5623, 0.7835, 0.8102], ["O", 0.394, 0.4072, 0.9763], ["O", 0.2152, 0.5855, 0.966], ["O", 0.8491, 0.1633, 0.7727], ["O", 0.6365, 0.6447, 0.9921], ["B", 0.9119, 0.019, 0.8666], ["O", 0.9778, 0.7927, 0.6257], ["B", 0.6206, 0.5272, 0.4903], ["O", 0.243, 0.2956, 0.6004], ["O", 0.5167, 0.1936, 0.9614], ["O", 0.9088, 0.3197, 0.5203], ["O", 0.9257, 0.3329, 0.8273], ["O", 0.3438, 0.6698, 0.6129], ["O", 0.9334, 0.4672, 0.4596], ["B", 0.5301, 0.8373, 0.8452], ["O", 0.4815, 0.8924, 0.7339], ["O", 0.5267, 0.7675, 0.8796], ["O", 0.6923, 0.5481, 0.6679], ["B", 0.9494, 0.524, 0.5908], ["O", 0.5172, 0.1558, 0.8724], ["O", 0.8014, 0.5014, 0.8184], ["O", 0.0128, 0.091, 0.8678], ["O", 0.9054, 0.1946, 0.9531], ["O", 0.9248, 0.8325, 0.6992], ["O", 0.9875, 0.4731, 0.6851], ["O", 0.892, 0.8966, 0.4283], ["O", 0.4438, 0.5975, 0.9271], ["O", 0.3494, 0.2261, 0.7858], ["O", 0.5424, 0.1974, 0.6106], ["B", 0.0847, 0.3648, 0.9233], ["O", 0.7488, 0.7544, 0.6468], ["O", 0.5913, 0.5194, 0.4499], ["Si", 0.4423, 0.7409, 0.918], ["B", 0.6926, 0.4276, 0.6746], ["Si", 0.6375, 0.6639, 0.6461], ["B", 0.3533, 0.1291, 0.76], ["B", 0.7147, 0.0655, 0.5316], ["O", 0.3902, 0.3892, 0.433], ["O", 0.2613, 0.4978, 0.563], ["Si", 0.7926, 0.1279, 0.9309], ["O", 0.7159, 0.6999, 0.9286], ["O", 0.1369, 0.9395, 0.6824], ["O", 0.046, 0.278, 0.5728], ["O", 0.3342, 0.1721, 0.4609], ["O", 0.9398, 0.8529, 0.5543], ["Si", 0.417, 0.455, 0.9277], ["O", 0.7233, 0.1809, 0.6484], ["B", 0.2322, 0.3793, 0.8736], ["O", 0.7789, 0.743, 0.8624], ["O", 0.2415, 0.9623, 0.951], ["O", 0.0131, 0.7008, 0.9592], ["O", 0.1142, 0.2787, 0.9505], ["B", 0.9203, 0.9571, 0.5338], ["O", 0.8861, 0.4213, 0.5816], ["O", 0.6548, 0.1696, 0.5442], ["O", 0.3605, 0.6873, 0.5344], ["O", 0.5107, 0.9587, 0.8465], ["O", 0.1538, 0.9592, 0.8251], ["B", 0.7221, 0.6685, 0.8886], ["O", 0.0096, 0.7409, 0.8472], ["O", 0.9635, 0.357, 0.7514], ["B", 0.8092, 0.6638, 0.7616], ["O", 0.1103, 0.6211, 0.4381], ["B", 0.2546, 0.905, 0.6873], ["O", 0.2466, 0.1585, 0.8459], ["B", 0.2936, 0.248, 0.8216], ["Si", 0.2041, 0.921, 0.7819], ["Si", 0.6675, 0.4828, 0.8373], ["O", 0.8299, 0.0385, 0.5435], ["B", 0.7034, 0.6162, 0.9582], ["O", 0.83, 0.0319, 0.8964], ["B", 0.042, 0.6313, 0.8606], ["O", 0.6141, 0.3599, 0.652], ["O", 0.5304, 0.7916, 0.5155], ["Si", 0.5949, 0.2709, 0.8865], ["O", 0.0892, 0.0922, 0.995], ["O", 0.6266, 0.1187, 0.4279], ["B", 0.9454, 0.3361, 0.5589], ["O", 0.8916, 0.9378, 0.8361], ["O", 0.7745, 0.2875, 0.4584], ["O", 0.7151, 0.2332, 0.9104], ["O", 0.5635, 0.6446, 0.6027]]}, "structure_after_r2scan": {"lattice_angstrom": [[11.106, 0.0, 0.0], [0.0, 11.106, 0.0], [0.0, 0.0, 33.313]], "sites_fractional": [["Si", 0.9847, 0.9907, 0.4078], ["Ge", 0.2916, 0.2742, 0.4161], ["Si", 0.0136, 0.5285, 0.4212], ["Ge", 0.2002, 0.7576, 0.4217], ["Si", 0.5328, 0.0227, 0.4115], ["Ge", 0.7229, 0.2441, 0.4094], ["Si", 0.488, 0.4872, 0.4151], ["Ge", 0.7687, 0.7971, 0.4134], ["Si", 0.1232, 0.3824, 0.3819], ["Ge", 0.3822, 0.1246, 0.3734], ["Si", 0.111, 0.8745, 0.3687], ["Ge", 0.3754, 0.6453, 0.3834], ["Si", 0.6105, 0.3813, 0.3699], ["Ge", 0.8796, 0.1396, 0.3731], ["Si", 0.6285, 0.8874, 0.3688], ["Ge", 0.8746, 0.6301, 0.3784], ["Si", 0.0111, 0.2596, 0.3344], ["Ge", 0.2481, 0.0005, 0.3329], ["Si", 0.9954, 0.7433, 0.3313], ["Ge", 0.2507, 0.5083, 0.3379], ["Si", 0.501, 0.2471, 0.3304], ["Ge", 0.7561, 0.0102, 0.3305], ["Si", 0.5016, 0.7521, 0.3344], ["Ge", 0.749, 0.5045, 0.3338], ["Si", 0.1223, 0.125, 0.2917], ["Ge", 0.3778, 0.375, 0.2917], ["Si", 0.1223, 0.625, 0.2917], ["Ge", 0.3778, 0.875, 0.2917], ["Si", 0.6223, 0.125, 0.2917], ["Ge", 0.8778, 0.375, 0.2917], ["Si", 0.6223, 0.625, 0.2917], ["Ge", 0.8778, 0.875, 0.2917], ["Si", 0.0027, 0.0, 0.25], ["Ge", 0.2472, 0.25, 0.25], ["Si", 0.0027, 0.5, 0.25], ["Ge", 0.2472, 0.75, 0.25], ["Si", 0.5027, 0.0, 0.25], ["Ge", 0.7472, 0.25, 0.25], ["Si", 0.5027, 0.5, 0.25], ["Ge", 0.7472, 0.75, 0.25], ["Si", 0.1223, 0.375, 0.2084], ["Ge", 0.3778, 0.125, 0.2084], ["Si", 0.1223, 0.875, 0.2084], ["Ge", 0.3778, 0.625, 0.2084], ["Si", 0.6223, 0.375, 0.2084], ["Ge", 0.8778, 0.125, 0.2084], ["Si", 0.6223, 0.875, 0.2084], ["Ge", 0.8778, 0.625, 0.2084], ["Si", 0.0027, 0.25, 0.1667], ["Ge", 0.2472, 0.0, 0.1667], ["Si", 0.0027, 0.75, 0.1667], ["Ge", 0.2472, 0.5, 0.1667], ["Si", 0.5027, 0.25, 0.1667], ["Ge", 0.7472, 0.0, 0.1667], ["Si", 0.5027, 0.75, 0.1667], ["Ge", 0.7472, 0.5, 0.1667], ["Si", 0.1223, 0.125, 0.125], ["Ge", 0.3778, 0.375, 0.125], ["Si", 0.1223, 0.625, 0.125], ["Ge", 0.3778, 0.875, 0.125], ["Si", 0.6223, 0.125, 0.125], ["Ge", 0.8778, 0.375, 0.125], ["Si", 0.6223, 0.625, 0.125], ["Ge", 0.8778, 0.875, 0.125], ["Si", 0.0017, 0.0026, 0.083], ["Ge", 0.2391, 0.2552, 0.0837], ["Si", 0.0109, 0.4971, 0.0846], ["Ge", 0.2494, 0.7457, 0.0836], ["Si", 0.4939, 0.0086, 0.0821], ["Ge", 0.7486, 0.2462, 0.0817], ["Si", 0.503, 0.5006, 0.0845], ["Ge", 0.7448, 0.7506, 0.0853], ["Si", 0.1067, 0.3641, 0.0395], ["Ge", 0.3624, 0.1333, 0.0393], ["Si", 0.1136, 0.862, 0.0439], ["Ge", 0.3896, 0.6301, 0.0412], ["Si", 0.6039, 0.3614, 0.0425], ["Ge", 0.8887, 0.1335, 0.0378], ["Si", 0.6192, 0.8795, 0.0449], ["Ge", 0.8844, 0.6258, 0.047], ["Si", 1.0, 0.171, 0.9764], ["Ge", 0.2201, 0.9984, 0.0034], ["Si", 0.969, 0.7657, 0.0011], ["Ge", 0.2557, 0.4922, 0.0078], ["Si", 0.4678, 0.267, 0.9957], ["Ge", 0.7664, 0.9778, 0.0057], ["Si", 0.5343, 0.7408, 0.0021], ["Ge", 0.7418, 0.4975, 0.0145], ["O", 0.2837, 0.7961, 0.7834], ["O", 0.0698, 0.3252, 0.639], ["O", 0.5021, 0.9394, 0.4507], ["Si", 0.8312, 0.402, 0.4831], ["O", 0.5409, 0.5924, 0.5148], ["O", 0.3198, 0.7926, 0.9083], ["O", 0.2644, 0.7731, 0.706], ["Si", 0.2747, 0.6485, 0.5714], ["O", 0.8491, 0.7289, 0.7815], ["Si", 0.0858, 0.5873, 0.939], ["O", 0.1462, 0.7215, 0.5726], ["O", 0.2602, 0.2979, 0.5204], ["O", 0.7666, 0.5037, 0.9606], ["O", 0.7366, 0.0377, 0.7175], ["Si", 0.0949, 0.0776, 0.8327], ["B", 0.3174, 0.9075, 0.9254], ["O", 0.248, 0.0187, 0.7615], ["O", 0.0166, 0.458, 0.9392], ["B", 0.0276, 0.4365, 0.6478], ["O", 0.6649, 0.9887, 0.5051], ["O", 0.2722, 0.3425, 0.8389], ["B", 0.4507, 0.0253, 0.8771], ["O", 0.2837, 0.4276, 0.9039], ["B", 0.6253, 0.2153, 0.6323], ["Si", 0.8506, 0.7972, 0.6555], ["O", 0.98, 0.5056, 0.8466], ["O", 0.7037, 0.0217, 0.9594], ["Si", 0.9384, 0.2388, 0.783], ["Si", 0.8675, 0.7719, 0.8269], ["O", 0.3221, 0.959, 0.6753], ["O", 0.1857, 0.8491, 0.4668], ["O", 0.1032, 0.6182, 0.8921], ["O", 0.5091, 0.3614, 0.9085], ["O", 0.9309, 0.6293, 0.566], ["B", 0.1178, 0.3016, 0.6016], ["O", 0.4566, 0.3395, 0.5603], ["O", 0.5554, 0.531, 0.8091], ["Si", 0.5208, 0.2044, 0.5586], ["Si", 0.4393, 0.9872, 0.7031], ["Si", 0.5987, 0.8807, 0.4826], ["O", 0.4964, 0.7881, 0.9579], ["O", 0.0692, 0.8591, 0.7564], ["B", 0.4553, 0.6691, 0.6274], ["Si", 0.3041, 0.1649, 0.5055], ["O", 0.3694, 0.0049, 0.9073], ["O", 0.6702, 0.5366, 0.8786], ["O", 0.7772, 0.3617, 0.6959], ["O", 0.083, 0.0484, 0.4393], ["Si", 0.0028, 0.7503, 0.5806], ["Si", 0.5513, 0.6514, 0.7818], ["O", 0.4229, 0.1279, 0.5321], ["O", 0.8674, 0.8611, 0.988], ["O", 0.6185, 0.3252, 0.8443], ["B", 0.8954, 0.4344, 0.829], ["O", 0.4155, 0.1087, 0.7303], ["Si", 0.1236, 0.9764, 0.4803], ["O", 0.1066, 0.3347, 0.8868], ["O", 0.7283, 0.494, 0.5004], ["O", 0.553, 0.9979, 0.6736], ["Si", 0.8896, 0.4315, 0.7178], ["O", 0.949, 0.033, 0.7222], ["O", 0.9959, 0.9701, 0.503], ["Si", 0.6962, 0.0205, 0.6712], ["Si", 0.0099, 0.9019, 0.7148], ["O", 0.6914, 0.7878, 0.4605], ["O", 0.8551, 0.5557, 0.7398], ["O", 0.6698, 0.6532, 0.7538], ["Si", 0.3104, 0.364, 0.5607], ["O", 0.0522, 0.1522, 0.7929], ["Si", 0.3621, 0.7692, 0.7427], ["B", 0.4759, 0.6949, 0.5216], ["B", 0.8395, 0.0729, 0.736], ["O", 0.4352, 0.6472, 0.7522], ["O", 0.209, 0.0549, 0.5097], ["O", 0.0273, 0.5261, 0.6187], ["O", 0.5007, 0.7096, 0.6645], ["O", 0.7721, 0.918, 0.6478], ["O", 0.5399, 0.7733, 0.8089], ["O", 0.3828, 0.3926, 0.9759], ["O", 0.2094, 0.5753, 0.9646], ["O", 0.8308, 0.1507, 0.7679], ["O", 0.6449, 0.6406, 0.9908], ["B", 0.8862, 0.9964, 0.8611], ["O", 0.9654, 0.7748, 0.6269], ["B", 0.6194, 0.54, 0.4886], ["O", 0.2404, 0.297, 0.598], ["O", 0.5206, 0.1898, 0.9617], ["O", 0.9037, 0.327, 0.5173], ["O", 0.9165, 0.3142, 0.824], ["O", 0.3413, 0.6798, 0.614], ["O", 0.9344, 0.4764, 0.4583], ["B", 0.5159, 0.8188, 0.846], ["O", 0.4577, 0.8767, 0.7342], ["O", 0.5252, 0.7408, 0.8784], ["O", 0.635, 0.5117, 0.6797], ["B", 0.9453, 0.5277, 0.5882], ["O", 0.4922, 0.1405, 0.8716], ["O", 0.7862, 0.4777, 0.8159], ["O", 0.9842, 0.0718, 0.8642], ["O", 0.8946, 0.1533, 0.9435], ["O", 0.9071, 0.8076, 0.7002], ["O", 0.9866, 0.4678, 0.6843], ["O", 0.8859, 0.9011, 0.428], ["O", 0.4425, 0.5806, 0.9295], ["O", 0.3276, 0.2065, 0.7866], ["O", 0.5409, 0.1723, 0.6057], ["B", 0.0684, 0.3531, 0.9259], ["O", 0.755, 0.6876, 0.6513], ["O", 0.5853, 0.5277, 0.4489], ["Si", 0.4427, 0.7218, 0.9178], ["B", 0.6793, 0.3982, 0.674], ["Si", 0.6225, 0.6295, 0.6525], ["B", 0.3305, 0.1113, 0.7602], ["B", 0.7185, 0.0712, 0.5294], ["O", 0.3865, 0.3966, 0.4324], ["O", 0.2664, 0.5031, 0.5647], ["Si", 0.7718, 0.0978, 0.9251], ["O", 0.7203, 0.6872, 0.9241], ["O", 0.1165, 0.9119, 0.6816], ["O", 0.0452, 0.2863, 0.5683], ["O", 0.3227, 0.1778, 0.4577], ["O", 0.94, 0.8646, 0.5595], ["Si", 0.4067, 0.4402, 0.9278], ["O", 0.715, 0.1425, 0.646], ["B", 0.22, 0.3652, 0.8756], ["O", 0.7609, 0.7201, 0.8551], ["O", 0.266, 0.9122, 0.9618], ["O", 0.0089, 0.6927, 0.9608], ["O", 0.0889, 0.2647, 0.9531], ["B", 0.9216, 0.9605, 0.5348], ["O", 0.882, 0.4253, 0.579], ["O", 0.656, 0.1756, 0.5402], ["O", 0.3603, 0.6947, 0.5356], ["O", 0.4894, 0.9379, 0.8506], ["O", 0.1353, 0.9392, 0.8255], ["B", 0.7149, 0.6495, 0.8845], ["O", 0.9935, 0.7201, 0.8438], ["O", 0.9559, 0.3392, 0.7483], ["B", 0.7917, 0.6438, 0.7588], ["O", 0.11, 0.629, 0.4364], ["B", 0.2345, 0.8797, 0.6866], ["O", 0.2189, 0.1418, 0.8459], ["B", 0.273, 0.2292, 0.8226], ["Si", 0.1846, 0.9016, 0.7822], ["Si", 0.654, 0.4634, 0.8365], ["O", 0.8332, 0.0461, 0.5424], ["B", 0.7113, 0.6106, 0.955], ["O", 0.7982, 0.0022, 0.889], ["B", 0.0239, 0.6135, 0.8604], ["O", 0.6194, 0.3312, 0.6459], ["O", 0.5233, 0.8058, 0.5149], ["Si", 0.5765, 0.2522, 0.8849], ["O", 0.0847, 0.0557, 0.982], ["O", 0.625, 0.1269, 0.4262], ["B", 0.9422, 0.3427, 0.5555], ["O", 0.8752, 0.917, 0.8296], ["O", 0.7696, 0.3002, 0.4561], ["O", 0.6986, 0.209, 0.9063], ["O", 0.5517, 0.6096, 0.6087]]}, "definitions": "The barrier for holes is the channel's valence edge less the insulator's, and that for electrons is the insulator's conduction edge less the channel's. By our own rule, the glass's valence edge passes over one filled level for every 20 anions, which in oxides usually puts it 0.2 to 0.7 eV under the highest, and with nitrogen can put it further. Its conduction edge passes over up to as many empty levels that are spread over fewer than ten atoms.", "run_times": ["r²SCAN and HSE06 on the channel's crystal in our DFT code (8 atoms): 40 s on 16 vCPUs (AMD EPYC).", "melt, quench and vibrations of the glass with PET-MAD, 6 runs (121 atoms): 1,122 to 1,188 s each on 4 vCPUs (Intel Xeon).", "r²SCAN relaxation of the glass in our DFT code, 6 runs (121 atoms): 136 to 361 s each on 16 vCPUs (AMD EPYC, Intel Xeon).", "levels of the glass in our DFT code, once with HSE06 and twice with dielectric-dependent PBE0, 6 runs (121 atoms): 180 to 384 s each on 16 vCPUs (AMD EPYC, Intel Xeon).", "melt and quench of the insulator on the channel with PET-MAD, 10 runs (247 atoms): 1,205 to 1,570 s each on 16 vCPUs (AMD EPYC, Intel Xeon).", "r²SCAN relaxation of the stack in our DFT code, 10 runs (247 atoms): 220 to 600 s each on 16 vCPUs (AMD EPYC, Intel Xeon)."]}